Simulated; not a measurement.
{"formula": "Cs3Ca2I7", "space_group": "I4/mmm", "property": "spin–orbit splittings at the band edges", "method": {"name": "r²SCAN with spin–orbit coupling", "program": "dft", "known_error": "In our tests on 11 semiconductors with no atom heavier than tellurium, r²SCAN's split-off energies were typically 5% under the measured ones (in Carrier and Wei, arXiv:cond-mat/0403409), while its gaps are usually too narrow, and its spin splittings have had only one test against measurement (Sakano et al., arXiv:1205.3005)."}, "notes": ["The bands, and so the gap, were made self-consistent with spin–orbit coupling, with no atom moved.", "The crystal has an inversion, which with time reversal keeps every level twofold, so no band's spins are split.", "Coordinates of k are in the reciprocal axes of the conventional cell.", "The remaining notes are on the crystal's structure and ground state.", "The gap of a halide in r²SCAN+rVV10 is typically 25 to 35% too narrow, by our tests.", "With spin–orbit coupling a gap in r²SCAN+rVV10 is usually too narrow, so it needn't be nearer the real one than the gap without."], "structure": {"cell": {"a": 6.083, "c": 31.029}, "sites": [["Cs", "2a", 0, 0, 0], ["Cs", "4e", 0, 0, 0.1796], ["Ca", "4e", 0, 0, 0.3996], ["I", "2b", 0, 0, 0.5], ["I", "4e", 0, 0, 0.3011], ["I", "8g", 0, 0.5, 0.0947]], "relaxed_in": "r²SCAN+rVV10", "starting_structure": "a calculated one from the Alexandria database"}, "values": {"r²SCAN_gap_without_the_coupling_eV": 4.11, "r²SCAN_gap_with_the_coupling_eV": 3.93, "valence_top_at": "zone-boundary point k = (0.5, 0.5, 0)", "conduction_bottom_at": "Γ", "valence_spin_splitting_meV": 0, "valence_spin_splitting_coefficient_α_eV_Å": 0, "conduction_spin_splitting_meV": 0, "conduction_spin_splitting_coefficient_α_eV_Å": 0}, "ground_state": {"method": "r²SCAN+rVV10", "program": "dft", "energy_above_hull_meV_per_atom": 25, "magnetic_order": "none"}, "notes_on_the_results": {"notes": ["Without the coupling, the valence edge at the zone-boundary point k = (0.5, 0.5, 0) has three levels within 171 meV. With it, the second pair of levels there lies 123 meV lower than the first, and the third 234 meV lower. The closest fit to one threefold level has a split-off energy of 124 meV. That doesn't count as a value, since without the coupling another level lies only 12 meV beyond them, and may be among those pairs.", "Without the coupling, the conduction edge isn't a threefold level that lies clear of the other bands, so it gets no split-off energy."]}, "run_times": {"this_property": ["r²SCAN single point, 2 runs (12 atoms): 14 s (25 k-points) and 22 s (72 k-points) on 4 vCPUs (Intel Xeon).", "r²SCAN single point with band energies, 3 runs (12 atoms, 25 k-points): from 23 s (bands at 14 k-points) to 30 s (bands at 26 k-points) on 4 vCPUs (Intel Xeon), summing to 80 s.", "r²SCAN+SOC single point with band energies (12 atoms, 25 k-points, with a search for the band edges over many further k-points): 44 s on 16 vCPUs (Intel Xeon).", "Together these used 19 vCPU-minutes."]}}